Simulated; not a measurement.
{"formula": "Zn2Sn2SbAs3", "space_group": "C2", "property": "surface energy and band edges", "of": {"face": "(1 0 0)", "termination": "half a plane of As, with ZnSn at 1.44 Å beneath it as cut"}, "method": {"name": "r²SCAN+rVV10 on a slab, with HSE06 for the band edges that are marked so", "program": "dft", "known_error": "In our tests on ten faces, ionisation energies were on average 0.4 eV off in HSE06 and 0.8 in r²SCAN, and up to 1.1 and 1.7 too low (MgO), and seven faces' affinities 0.3 and 0.4 eV off on average, and up to 0.9 and 1.2; the surface energy is untested."}, "notes": ["The cut leaves half of one plane on each side, and a face that ends in a whole plane can have very different values.", "The cut breaks 5.6 Sn–As (2.63 to 2.64 Å) and 5.6 Zn–As (2.46 to 2.47 Å) bonds per nm², for the two new faces together.", "The slab is bare and stoichiometric. A learned potential (PET-OMat) chose its cut and starting positions, from which r²SCAN+rVV10 relaxed it, with its middle held. A reconstruction may have been missed.", "The remaining notes are on the crystal's structure and ground state.", "The ground state's two gaps alone don't show whether spin–orbit coupling has inverted the bands.", "With spin–orbit coupling a gap in r²SCAN+rVV10 is usually too narrow, unless the bands are inverted, so it needn't be nearer the real one than the gap without."], "caution": "Some of these results are doubtful; see the notes after them.", "values": {"surface_energy_J_per_m2": 0.86, "ionisation_energy_eV": 4.88, "electron_affinity_eV": 4.71, "ionisation_energy_hse06_eV": 5.02, "electron_affinity_hse06_eV": 4.5, "gap_at_face_eV": 0.17, "tensile_surface_stress_averaged_over_directions_N_per_m": 0.7, "outer_atoms_move_out_from_slab_middle_A": {"As": 0.07}}, "structure": {"cell": {"a": 13.328, "b": 5.943, "c": 5.956, "beta": 116.46}, "sites": [["Zn", "4c", 0.1314, 0, 0.8672], ["Sn", "4c", 0.1276, 0.4761, 0.3874], ["Sb", "2a", 0, 0.7682, 0], ["As", "2b", 0, 0.2106, 0.5], ["As", "4c", 0.2498, 0.7372, 0.7707]], "relaxed_in": "r²SCAN+rVV10", "starting_structure": "a calculated one from the Open Quantum Materials Database", "slab": {"atoms": 64, "thickness_A": 23.9, "surface_cell": {"a": 5.94, "b": 11.91, "gamma": 90.0}}}, "ground_state": {"method": "r²SCAN+rVV10", "program": "dft", "energy_above_hull_meV_per_atom": 14, "magnetic_order": "none"}, "notes_on_the_results": {"notes": ["Relaxing forms new As–As bonds of 2.51 Å.", "It moves Sn atoms by up to 1.2 Å, so the values are of a face that has rearranged, and may no longer end as it was cut.", "The values leave out spin–orbit coupling, which takes the crystal's gap from 0.17 to 0.06 eV, and can move both band edges. If it inverts the bands, the real face may have states that cross the gap.", "Another cut of this face gives 0.76 J/m², as the mean of its two sides.", "Another cut of this face, which the learned potential puts about as low or lower, wasn't calculated to the end or failed a check.", "The remaining notes are on the crystal's structure and ground state.", "In r²SCAN+rVV10, a gap as narrow as this crystal's is often half the real one, or less."]}, "run_times": {"this_property": ["The learned potential PET-OMat, first guess at the structure, which DFT may not use (8 atoms): 7 s on 4 vCPUs (Intel Xeon).", "The learned potential PET-OMat, screening and relaxations of candidate slabs, 4 runs (at most 128 atoms): from 42 s (1 face) to 4.9 min (15 faces) on 16 vCPUs (AMD EPYC), summing to 8.0 min.", "r²SCAN+rVV10 single point, 31 runs: from 24 s (24 atoms, 12 k-points, cell with vacuum) to 4.0 min (64 atoms, 40 k-points, cell with vacuum) on 16 vCPUs, summing to 52 min.", "r²SCAN+rVV10 single point, 7 runs: from 21 s (8 atoms, 150 k-points) to 3.4 min (8 atoms, 1,040 k-points) on 4 vCPUs (Intel Xeon), summing to 7.1 min.", "r²SCAN+rVV10 single point, 4 runs: from 4 s (16 atoms, 90 k-points) to 7 s (32 atoms, 100 k-points, cell with vacuum) on one H100 GPU, summing to 22 s.", "r²SCAN+rVV10 relaxation in a fixed cell (24 atoms, 16 k-points, cell with vacuum, 10 steps): 7 s on one H100 GPU.", "r²SCAN+rVV10 relaxation in a fixed cell, 13 runs (cell with vacuum): from 34 s (24 atoms, 16 k-points, 5 steps) to 6.5 min (48 atoms, 8 k-points, 17 steps) on 16 vCPUs, summing to 36 min.", "HSE06 single point with band energies, 2 runs (8 atoms, 75 k-points): 35 s (bands at 3 k-points) and 45 s (bands at 5 k-points) on 16 vCPUs.", "r²SCAN+rVV10 single point with band energies, 2 runs (8 atoms, bands at 1 k-point): 14 s (75 k-points) and 17 s (5×5×5 k-mesh) on 4 vCPUs (AMD EPYC).", "r²SCAN+rVV10 single point with band energies, 4 runs (64 atoms, cell with vacuum): from 3.5 min (15 k-points, bands at 18 k-points) to 4.5 min (15 k-points, bands at 22 k-points) on 16 vCPUs (AMD EPYC), summing to 16 min.", "HSE06 single point, 2 runs (24 atoms, 12 k-points, cell with vacuum): 20 to 23 min each on 16 vCPUs (AMD EPYC).", "HSE06 single point, 4 runs (48 atoms, 6 k-points, cell with vacuum): 30 to 52 min each on 32 vCPUs (AMD EPYC), summing to 2.5 h.", "Together these used 121 vCPU-hours and 29 s of an H100.", "These runs were for 8 cuts of its faces together."]}}